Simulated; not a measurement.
{"material": "amorphous SiO₂/largely crystalline HfO₂ with an oxide layer of 75% Zr and 25% Hg", "family": "dipole layers between amorphous silica and largely crystalline hafnia", "design": {"dopant": "Zr", "codopant": "Hg", "share": 25}, "added_cations_1e14_per_cm2": {"Hg": 1.81, "Zr": 5.44}, "method": "Learned potentials made this structure. NEP89 quenched the two films, and PET-MAD relaxed them, and then, with every mass set to 25 u, melted the middle of the stack at 5000 K, held it at 3200 K for 4.5 ps, cooled it to 1400 K in 9 ps and then to 100 K, and relaxed it. r²SCAN at 500 eV (PAW, Γ point, dipole correction) then relaxed it for up to 12 steps, towards 0.12 eV/Å. Atoms tagged 0 stayed where the potentials put them, and those tagged 2 moved as one body. The undoped stacks' and crystalline oxides' values were calculated beforehand in the DFT code, with the same PAW files. A threshold shift is the vacuum step of a blank, which is the same stack with a layer of HfO₂, less this stack's.", "check_against_measurements": "This method missed its check: for six elements, differences between mean shifts were 0.32 V off, where 0.25 was allowed and predicting no change gives 0.44. That supports a large change's direction, and not its size. The other quantities are unchecked. No measured shift was compared for Hg. No measured shift was compared for Zr.", "limits": "There is no silicon channel, gate metal or fixed charge, and the layer was put at the interface by hand. The potentials have no explicit long-range electrostatics. PET-MAD's energies favour large dipoles more than r²SCAN's do, so it probably exaggerates differences between layers. The slab's free faces can set its gap. The melt's height is fixed by an assumed volume for each oxide, which the added thickness mostly repeats.", "note": "This is one small glass. Its step scatters from glass to glass by 0.6 to 1.2 V, depending on the layer, so only the mean of many is a prediction. A state's shares are as the DFT code divides it among the atoms, and another division would give other shares.", "zero_of_the_shifts": "The blank only adds HfO₂ to HfO₂, which should shift nothing, yet its vacuum step lies 0.26 ± 0.05 V from that of the stack with no layer, for an unknown cause. So the zero of these shifts is unsure by about that much, and those from the blank were mostly more negative than the measured ones.", "threshold_shift_of_all_cells_V": {"mean": -0.465, "standard_error": 0.078, "cells": 104, "mean_from_the_stack_with_no_layer": -0.166}, "r2SCAN": {"vacuum_step_hafnia_less_silica_eV": -0.762, "slab_gap_eV": 1.512, "highest_filled_state_shares": {"Si": 0.0, "O": 0.94, "Hf": 0.04, "Zr": 0.02, "Hg": 0.0}, "lowest_empty_state_shares": {"Si": 0.01, "O": 0.45, "Hf": 0.02, "Zr": 0.01, "Hg": 0.51}, "threshold_shift_V": -0.854, "largest_force_left_eV_per_angstrom": 1.1, "dopants": {"Hg": {"effective_coordination_number": 2.42, "oxygen_bond_angstrom": 2.111, "share_of_its_oxygens_on_Si": 0.17, "share_of_its_oxygens_on_Hf": 0.67}, "Zr": {"effective_coordination_number": 5.76, "oxygen_bond_angstrom": 2.106, "share_of_its_oxygens_on_Si": 0.23, "share_of_its_oxygens_on_Hf": 0.73}}, "Si_O_Si_bridges": 45, "oxygens_on_one_Si": 6, "O_O_bonds": 0}, "structure_from_the_learned_potentials": {"cell_angstrom": [10.5, 10.5, 29.0], "elements": "Si O Si O O O O O O Si O O O O Si Si O Si O Si O O O O Si O Si Si O O Si O O Si Si Si O O O Si O Si O O O Si Si Si Si O O O O O O O O O O O Si Si O O Si O O Si O O O O Hf O O O O O O O O O O O Hf Hf Hf O Hf O O O O O Hf Hf O O Hf O Hf O O O Hf O O O O Hf Hf O O Hf O O O O Hf Hf O O Hf Hf O O Hf O O Hf O O O Hf Hf O O O Hf O Hf O Hf O Zr O O Hg O Zr O Zr Zr O Zr O O O O O Hg O Zr O O O", "tags": "1110101011001010111000011000011000001001101011011110011011100010000111001111212221121112122211122121222212112221222121112112111221111221122122221111111111111111111111", "positions_angstrom": [[6.271, 9.796, 10.677], [10.131, 0.91, 10.223], [2.646, 8.758, 11.71], [9.895, 1.526, 6.168], [6.107, 2.696, 12.272], [2.95, 8.216, 5.446], [4.349, 5.852, 16.834], [3.954, 6.67, 8.871], [8.435, 1.851, 12.076], [9.597, 0.762, 11.808], [7.539, 0.433, 5.4], [5.524, 9.154, 5.371], [1.59, 7.478, 11.72], [8.316, 4.594, 7.812], [8.564, 8.57, 13.297], [4.426, 3.384, 8.694], [4.927, 1.873, 17.802], [7.25, 4.388, 9.045], [1.833, 2.066, 10.621], [0.412, 2.685, 6.711], [1.203, 8.597, 7.358], [1.874, 0.763, 8.336], [1.94, 2.366, 6.295], [7.573, 5.556, 10.166], [8.434, 5.822, 11.571], [10.326, 4.081, 6.146], [7.068, 9.426, 5.842], [8.041, 10.284, 8.441], [0.317, 2.795, 8.34], [5.686, 8.549, 9.817], [1.791, 1.228, 12.047], [9.375, 7.399, 7.392], [2.1, 6.208, 6.941], [9.219, 7.242, 5.774], [4.06, 9.236, 6.101], [2.875, 1.327, 7.146], [0.313, 1.394, 12.704], [3.12, 4.274, 8.366], [8.546, 5.795, 5.449], [7.661, 2.986, 12.913], [6.135, 9.589, 12.216], [1.636, 7.568, 6.168], [8.164, 7.238, 12.332], [5.764, 4.244, 8.341], [7.234, 2.993, 9.926], [5.952, 2.316, 10.674], [8.265, 1.59, 6.277], [4.275, 8.236, 9.122], [0.646, 6.836, 10.56], [4.578, 3.056, 10.257], [7.746, 10.009, 9.983], [0.289, 7.352, 5.241], [3.415, 0.221, 6.102], [10.023, 5.856, 11.196], [3.18, 8.79, 10.156], [9.588, 9.929, 8.105], [8.119, 4.509, 12.522], [5.642, 0.781, 10.342], [9.109, 9.802, 12.307], [7.849, 1.303, 7.856], [10.303, 8.498, 8.155], [2.657, 5.803, 8.415], [1.5, 5.939, 9.522], [7.112, 9.356, 7.474], [8.732, 4.411, 6.268], [4.313, 8.902, 7.652], [8.168, 8.371, 5.24], [0.875, 1.615, 9.376], [1.828, 10.146, 11.75], [10.47, 8.035, 9.69], [4.19, 2.051, 7.792], [7.878, 3.098, 5.775], [3.123, 7.565, 16.479], [7.887, 3.311, 20.089], [7.922, 8.455, 19.892], [0.733, 5.882, 20.136], [0.766, 4.269, 23.759], [9.555, 0.547, 18.133], [4.268, 4.269, 23.759], [0.767, 9.518, 23.76], [9.519, 1.86, 21.75], [4.292, 0.693, 20.056], [0.775, 3.15, 19.928], [7.767, 9.517, 23.759], [6.439, 6.222, 15.944], [4.248, 3.998, 17.632], [6.169, 7.236, 19.611], [4.269, 9.518, 23.759], [2.457, 7.178, 19.633], [6.018, 9.835, 21.94], [6.016, 1.862, 21.75], [9.519, 9.834, 21.939], [5.402, 0.855, 14.563], [9.296, 8.546, 17.718], [2.503, 1.969, 19.581], [2.517, 8.367, 23.33], [4.264, 7.078, 23.697], [4.564, 3.137, 15.701], [9.518, 3.118, 23.332], [7.408, 2.284, 17.952], [4.268, 5.703, 22.229], [7.77, 4.268, 23.76], [7.77, 7.076, 23.7], [4.269, 1.828, 23.706], [7.786, 9.913, 18.425], [2.517, 4.587, 21.941], [2.916, 1.702, 13.056], [4.029, 9.396, 16.11], [9.518, 4.582, 21.937], [6.018, 3.117, 23.333], [9.518, 8.367, 23.331], [7.684, 0.682, 20.051], [0.768, 7.076, 23.704], [4.269, 0.456, 22.234], [2.512, 7.113, 21.746], [4.307, 6.391, 20.075], [0.768, 1.827, 23.705], [1.219, 8.666, 16.711], [9.505, 7.265, 19.52], [0.781, 4.578, 18.497], [2.52, 1.865, 21.751], [2.439, 0.559, 18.059], [9.439, 2.058, 19.574], [2.518, 3.119, 23.334], [0.759, 0.646, 20.109], [6.507, 0.026, 16.97], [4.444, 10.264, 17.894], [6.019, 4.585, 21.941], [6.019, 7.111, 21.748], [5.98, 2.382, 19.657], [6.838, 6.636, 17.815], [7.857, 5.934, 20.056], [4.013, 3.275, 19.773], [7.769, 0.453, 22.232], [0.767, 5.704, 22.23], [7.329, 8.901, 14.288], [9.722, 5.961, 17.945], [7.768, 1.826, 23.702], [0.769, 0.455, 22.233], [5.07, 7.4, 14.996], [7.77, 5.702, 22.23], [9.521, 7.11, 21.748], [6.018, 8.368, 23.329], [2.519, 9.839, 21.942], [4.479, 2.618, 13.778], [2.083, 6.166, 17.975], [5.78, 9.063, 18.871], [0.046, 3.856, 14.947], [1.613, 6.697, 15.299], [5.328, 9.298, 14.117], [3.686, 8.695, 12.914], [6.411, 2.02, 16.186], [10.109, 7.392, 15.996], [7.449, 2.718, 14.459], [7.842, 4.511, 18.279], [3.287, 8.489, 18.394], [4.066, 4.452, 13.151], [9.841, 8.291, 14.267], [8.362, 6.47, 15.546], [6.747, 4.29, 16.463], [2.742, 5.579, 14.054], [9.652, 3.45, 18.035], [0.75, 9.898, 18.247], [5.887, 4.294, 18.871], [0.737, 8.424, 19.656], [2.32, 3.406, 17.841]]}, "structure_after_r2SCAN": {"cell_angstrom": [10.5, 10.5, 29.0], "elements": "Si O Si O O O O O O Si O O O O Si Si O Si O Si O O O O Si O Si Si O O Si O O Si Si Si O O O Si O Si O O O Si Si Si Si O O O O O O O O O O O Si Si O O Si O O Si O O O O Hf O O O O O O O O O O O Hf Hf Hf O Hf O O O O O Hf Hf O O Hf O Hf O O O Hf O O O O Hf Hf O O Hf O O O O Hf Hf O O Hf Hf O O Hf O O Hf O O O Hf Hf O O O Hf O Hf O Hf O Zr O O Hg O Zr O Zr Zr O Zr O O O O O Hg O Zr O O O", "tags": "1110101011001010111000011000011000001001101011011110011011100010000111001111212221121112122211122121222212112221222121112112111221111221122122221111111111111111111111", "positions_angstrom": [[6.315, 9.771, 10.704], [10.156, 0.815, 10.154], [2.615, 8.858, 11.61], [9.895, 1.526, 6.168], [6.179, 2.803, 12.267], [2.95, 8.216, 5.446], [4.899, 6.112, 16.61], [3.954, 6.67, 8.871], [8.284, 1.637, 11.79], [9.546, 0.626, 11.683], [7.539, 0.433, 5.4], [5.524, 9.154, 5.371], [1.635, 7.524, 11.705], [8.316, 4.594, 7.812], [8.582, 8.437, 13.22], [4.426, 3.384, 8.694], [5.248, 2.101, 17.434], [7.25, 4.368, 9.012], [1.757, 2.11, 10.655], [0.412, 2.685, 6.711], [1.203, 8.597, 7.358], [1.874, 0.763, 8.336], [1.94, 2.366, 6.295], [7.604, 5.523, 10.134], [8.52, 5.75, 11.475], [10.326, 4.081, 6.146], [7.068, 9.426, 5.842], [8.041, 10.284, 8.441], [0.317, 2.795, 8.34], [5.615, 8.567, 9.892], [1.652, 1.264, 12.073], [9.375, 7.399, 7.392], [2.1, 6.208, 6.941], [9.219, 7.242, 5.774], [4.06, 9.236, 6.101], [2.875, 1.327, 7.146], [0.134, 1.384, 12.65], [3.12, 4.274, 8.366], [8.546, 5.795, 5.449], [7.796, 2.864, 12.69], [6.452, 9.476, 12.236], [1.636, 7.568, 6.168], [8.182, 7.114, 12.275], [5.764, 4.244, 8.341], [7.234, 2.974, 9.886], [5.981, 2.31, 10.678], [8.265, 1.59, 6.277], [4.247, 8.244, 9.11], [0.69, 6.866, 10.546], [4.594, 3.01, 10.249], [7.747, 9.998, 9.968], [0.289, 7.352, 5.241], [3.415, 0.221, 6.102], [10.107, 5.842, 11.175], [3.091, 8.852, 10.049], [9.588, 9.929, 8.105], [8.328, 4.375, 12.383], [5.632, 0.752, 10.518], [9.086, 9.686, 12.242], [7.849, 1.303, 7.856], [10.303, 8.498, 8.155], [2.657, 5.803, 8.415], [1.519, 5.95, 9.525], [7.112, 9.356, 7.474], [8.732, 4.411, 6.268], [4.313, 8.902, 7.652], [8.168, 8.371, 5.24], [0.876, 1.609, 9.362], [1.729, 10.19, 11.723], [10.472, 8.047, 9.699], [4.19, 2.051, 7.792], [7.878, 3.098, 5.775], [3.475, 7.652, 16.121], [8.312, 3.49, 19.621], [8.306, 8.607, 19.501], [1.128, 6.032, 19.694], [1.165, 4.396, 23.321], [9.916, 0.702, 17.711], [4.666, 4.397, 23.321], [1.166, 9.646, 23.322], [9.918, 1.987, 21.312], [4.67, 0.815, 19.591], [1.113, 3.302, 19.488], [8.166, 9.645, 23.321], [6.726, 6.519, 15.534], [4.579, 4.241, 17.337], [6.551, 7.336, 19.191], [4.667, 9.645, 23.321], [2.853, 7.316, 19.25], [6.417, 9.963, 21.502], [6.415, 1.99, 21.312], [9.917, 9.962, 21.501], [5.595, 1.036, 14.276], [9.694, 8.709, 17.333], [2.878, 2.127, 19.17], [2.915, 8.495, 22.892], [4.663, 7.205, 23.259], [4.787, 3.413, 15.356], [9.917, 3.246, 22.894], [7.758, 2.537, 17.487], [4.667, 5.83, 21.791], [8.168, 4.396, 23.322], [8.169, 7.204, 23.262], [4.668, 1.956, 23.269], [8.149, 10.032, 18.042], [2.916, 4.714, 21.503], [2.696, 1.715, 13.183], [4.365, 9.526, 15.793], [9.917, 4.71, 21.499], [6.417, 3.245, 22.895], [9.917, 8.494, 22.893], [8.054, 0.867, 19.579], [1.166, 7.204, 23.266], [4.668, 0.583, 21.796], [2.911, 7.241, 21.308], [4.702, 6.519, 19.633], [1.167, 1.955, 23.267], [1.622, 8.763, 16.313], [9.897, 7.431, 19.156], [1.171, 4.728, 18.09], [2.918, 1.993, 21.314], [2.805, 0.715, 17.639], [9.824, 2.204, 19.141], [2.916, 3.247, 22.896], [1.15, 0.791, 19.65], [6.807, 0.217, 16.643], [4.793, 10.414, 17.632], [6.418, 4.713, 21.504], [6.417, 7.238, 21.31], [6.384, 2.587, 19.272], [7.354, 6.875, 17.332], [8.263, 6.078, 19.587], [4.403, 3.45, 19.388], [8.168, 0.58, 21.794], [1.166, 5.832, 21.792], [7.355, 8.414, 14.358], [10.186, 6.168, 17.504], [8.166, 1.954, 23.264], [1.168, 0.582, 21.795], [5.003, 7.397, 14.611], [8.169, 5.829, 21.792], [9.92, 7.238, 21.31], [6.416, 8.495, 22.892], [2.918, 9.966, 21.504], [4.374, 2.646, 13.605], [2.579, 6.234, 17.583], [6.163, 9.153, 18.476], [-1.033, 4.127, 14.972], [1.881, 6.673, 15.014], [5.367, 9.33, 13.954], [3.767, 8.925, 12.714], [6.614, 2.142, 15.864], [10.538, 7.509, 15.775], [8.075, 2.569, 14.254], [8.198, 4.712, 17.858], [3.642, 8.648, 18.031], [3.962, 4.337, 12.654], [9.944, 8.321, 14.103], [8.901, 6.201, 15.111], [7.024, 4.534, 15.976], [2.86, 5.56, 13.691], [10.04, 3.638, 17.495], [1.124, 10.066, 17.864], [6.286, 4.52, 18.48], [1.129, 8.564, 19.229], [2.682, 3.539, 17.46]]}, "run_times": ["melt and quench of 2 cells with the learned potential PET-MAD, 64 runs (166 atoms): 2,075 to 6,027 s each on 4 vCPUs (AMD EPYC, Intel Xeon).", "r²SCAN relaxation, 120 runs (166 atoms): 161 to 1,134 s each on 16 vCPUs (AMD EPYC, Intel Xeon).", "HSE06 single point, 3 runs (166 atoms): 475 to 554 s each on 16 vCPUs (AMD EPYC)."]}